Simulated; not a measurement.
{"material": "amorphous SiO₂/largely crystalline HfO₂ with an oxide layer of 50% Sc and 50% Y", "family": "dipole layers between amorphous silica and largely crystalline hafnia", "design": {"dopant": "Y", "codopant": "Sc", "share": 50}, "added_cations_1e14_per_cm2": {"Sc": 3.63, "Y": 3.63}, "method": "Learned potentials made this structure. NEP89 quenched the two films, and PET-MAD relaxed them, and then, with every mass set to 25 u, melted the middle of the stack at 5000 K, held it at 3200 K for 4.5 ps, cooled it to 1400 K in 9 ps and then to 100 K, and relaxed it. r²SCAN at 500 eV (PAW, Γ point, dipole correction) then relaxed it for up to 12 steps, towards 0.12 eV/Å. Atoms tagged 0 stayed where the potentials put them, and those tagged 2 moved as one body. The undoped stacks' and crystalline oxides' values were calculated beforehand in the DFT code, with the same PAW files. A threshold shift is the vacuum step of a blank, which is the same stack with a layer of HfO₂, less this stack's.", "check_against_measurements": "This method missed its check: for six elements, differences between mean shifts were 0.32 V off, where 0.25 was allowed and predicting no change gives 0.44. That supports a large change's direction, and not its size. The other quantities are unchecked. Measured with Sc alone, in other stacks: −0.05 V for a whole film of its oxide, with fixed charge taken out (Adachi et al., ECS Transactions 11(4), 157, 2007). Measured with Y alone, in other stacks: −0.14 V for 0.1 nm of its oxide, and −0.22 V for 0.7 nm (Zheng et al., IEEE Transactions on Electron Devices, 2022).", "limits": "There is no silicon channel, gate metal or fixed charge, and the layer was put at the interface by hand. The potentials have no explicit long-range electrostatics. PET-MAD's energies favour large dipoles more than r²SCAN's do, so it probably exaggerates differences between layers. The slab's free faces can set its gap. The melt's height is fixed by an assumed volume for each oxide, which the added thickness mostly repeats.", "note": "This is one small glass. Its step scatters from glass to glass by 0.6 to 1.2 V, depending on the layer, so only the mean of many is a prediction. A state's shares are as the DFT code divides it among the atoms, and another division would give other shares.", "zero_of_the_shifts": "The blank only adds HfO₂ to HfO₂, which should shift nothing, yet its vacuum step lies 0.26 ± 0.05 V from that of the stack with no layer, for an unknown cause. So the zero of these shifts is unsure by about that much, and those from the blank were mostly more negative than the measured ones.", "threshold_shift_of_all_cells_V": {"mean": -0.287, "standard_error": 0.081, "cells": 128, "mean_from_the_stack_with_no_layer": -0.023}, "r2SCAN": {"vacuum_step_hafnia_less_silica_eV": -0.883, "slab_gap_eV": 4.049, "highest_filled_state_shares": {"O": 0.95, "Si": 0.0, "Hf": 0.04, "Sc": 0.0, "Y": 0.0}, "lowest_empty_state_shares": {"O": 0.27, "Si": 0.02, "Hf": 0.01, "Sc": 0.69, "Y": 0.01}, "threshold_shift_V": -0.687, "largest_force_left_eV_per_angstrom": 0.235, "dopants": {"Sc": {"effective_coordination_number": 4.79, "oxygen_bond_angstrom": 2.05, "share_of_its_oxygens_on_Si": 0.5, "share_of_its_oxygens_on_Hf": 0.5}, "Y": {"effective_coordination_number": 5.08, "oxygen_bond_angstrom": 2.242, "share_of_its_oxygens_on_Si": 0.24, "share_of_its_oxygens_on_Hf": 0.65}}, "Si_O_Si_bridges": 41, "oxygens_on_one_Si": 14, "O_O_bonds": 0}, "structure_from_the_learned_potentials": {"cell_angstrom": [10.5, 10.5, 29.0], "elements": "O Si Si O O Si Si O O Si O O O O O O Si Si O O O O O Si O O O O O Si O O Si Si Si O O O O O Si O Si O O Si O Si O O O O O O Si Si Si O Si O Si O O O O O Si Si Si O O O O O O O Hf O O Hf Hf O Hf O Hf O O Hf O O O Hf O O Hf O Hf O O Hf O O O O Hf O O O Hf Hf O O O Hf O Hf O Hf O O O Hf O Hf O Hf O O O Hf O O Hf O O Hf O Hf O O O Hf O O O Sc O O O O Sc Sc O O Y Sc O Y Y Y O O O O", "tags": "01110110100100100000110011110000010110001101001101000110001101001101100012212112121121211212222111121122221221122221211121122112121112212211212211111111111111111111", "positions_angstrom": [[3.617, 1.126, 7.438], [6.926, 7.843, 14.761], [8.82, 7.919, 12.228], [8.785, 4.075, 9.767], [2.63, 7.328, 5.612], [5.86, 5.474, 11.954], [1.286, 1.534, 10.677], [6.095, 4.151, 5.849], [6.929, 4.218, 12.137], [1.507, 3.139, 6.234], [9.418, 0.23, 6.065], [1.996, 8.107, 10.155], [2.141, 4.634, 5.995], [0.182, 6.115, 6.057], [6.085, 2.644, 10.142], [10.441, 2.784, 5.902], [6.279, 2.517, 6.039], [1.749, 6.162, 6.388], [7.219, 9.412, 6.917], [8.988, 1.961, 7.988], [0.507, 0.102, 10.522], [0.609, 10.099, 15.514], [2.459, 2.173, 5.338], [8.832, 9.543, 7.018], [4.646, 4.439, 11.454], [4.39, 8.296, 11.151], [8.881, 9.144, 11.143], [2.493, 6.753, 12.469], [9.32, 8.074, 6.622], [2.61, 7.685, 8.707], [4.846, 8.746, 6.378], [6.202, 2.205, 7.638], [6.778, 5.261, 6.839], [9.44, 10.294, 10.118], [9.443, 6.507, 6.993], [0.306, 2.606, 9.992], [5.241, 2.118, 12.675], [1.699, 2.822, 7.829], [9.465, 6.393, 8.625], [7.808, 2.2, 5.587], [10.301, 4.252, 15.483], [6.165, 6.451, 10.688], [3.26, 8.761, 6.155], [0.468, 5.325, 10.657], [5.09, 1.649, 5.322], [9.194, 1.832, 6.364], [2.732, 1.521, 9.872], [2.794, 8.134, 11.593], [9.324, 9.931, 8.517], [8.895, 6.498, 11.316], [3.969, 6.852, 9.021], [2.619, 8.9, 7.633], [6.53, 4.688, 8.339], [10.135, 7.711, 13.197], [5.728, 3.193, 11.622], [3.077, 2.262, 8.465], [6.088, 8.315, 7.285], [6.265, 6.781, 6.794], [9.506, 5.545, 10.028], [1.786, 1.954, 12.153], [3.602, 1.123, 5.807], [7.54, 8.074, 13.232], [8.343, 5.433, 6.494], [1.749, 6.509, 7.995], [8.666, 1.235, 10.354], [10.248, 5.709, 16.241], [5.746, 3.326, 8.716], [9.26, 2.524, 9.505], [5.152, 7.463, 9.966], [5.972, 8.356, 8.917], [3.092, 10.142, 5.305], [4.138, 3.494, 8.565], [8.86, 0.891, 17.812], [0.294, 7.901, 21.672], [0.343, 9.652, 23.627], [9.537, 6.12, 19.102], [1.709, 9.65, 22.152], [4.272, 9.862, 19.783], [2.812, 1.604, 14.443], [6.958, 2.644, 22.17], [8.042, 9.502, 17.808], [5.547, 0.898, 21.682], [0.208, 4.506, 19.594], [1.448, 2.686, 20.088], [9.55, 4.395, 23.262], [6.88, 9.667, 20.033], [8.402, 9.648, 23.692], [0.132, 7.901, 19.488], [3.484, 4.327, 14.381], [8.069, 4.394, 21.883], [3.218, 10.011, 16.628], [6.958, 6.145, 22.17], [3.145, 9.648, 23.686], [8.404, 6.148, 23.692], [1.709, 2.65, 22.149], [4.118, 4.659, 18.423], [5.625, 8.031, 19.555], [2.494, 9.359, 12.54], [7.064, 7.675, 18.161], [6.961, 9.646, 22.166], [6.061, 10.347, 17.75], [9.46, 9.576, 19.408], [5.588, 2.644, 23.642], [5.542, 4.393, 21.684], [1.708, 6.15, 22.152], [2.824, 7.901, 21.868], [1.373, 8.02, 17.921], [8.072, 7.896, 21.878], [9.548, 7.897, 23.262], [5.763, 4.277, 19.494], [5.259, 7.936, 14.977], [5.544, 7.889, 21.683], [8.402, 2.644, 23.695], [9.55, 0.897, 23.261], [5.589, 6.142, 23.643], [1.785, 0.99, 16.094], [0.292, 4.399, 21.67], [10.437, 0.957, 19.45], [5.074, 0.427, 14.644], [5.522, 6.2, 13.3], [0.345, 2.65, 23.627], [8.028, 2.764, 17.581], [4.387, 2.441, 19.677], [4.291, 4.398, 23.264], [5.587, 9.646, 23.633], [2.845, 2.952, 18.544], [9.378, 8.08, 17.199], [2.826, 0.898, 21.866], [6.894, 2.542, 19.886], [4.291, 7.897, 23.264], [3.433, 2.25, 16.838], [6.295, 2.429, 16.817], [5.605, 0.822, 19.559], [2.822, 4.402, 21.868], [0.344, 6.148, 23.628], [5.136, 9.665, 16.062], [0.297, 0.904, 21.67], [4.292, 0.897, 23.262], [1.46, 1.018, 18.143], [1.481, 6.225, 20.028], [8.075, 0.896, 21.875], [8.355, 6.252, 17.292], [3.146, 2.649, 23.679], [3.145, 6.151, 23.683], [0.875, 2.984, 15.599], [0.511, 6.046, 12.44], [4.105, 7.776, 18.304], [7.306, 4.662, 18.141], [1.459, 4.373, 18.054], [1.397, 9.617, 20.05], [2.77, 9.443, 18.552], [1.912, 3.262, 13.791], [8.893, 3.618, 16.002], [7.272, 9.168, 15.738], [3.684, 0.571, 12.805], [3.737, 6.333, 14.173], [7.559, 6.547, 15.479], [4.861, 2.598, 15.215], [0.508, 7.992, 15.641], [2.669, 6.226, 17.71], [9.567, 2.886, 19.157], [0.231, 4.622, 13.884], [6.249, 6.145, 20.115], [2.447, 6.861, 15.604]]}, "structure_after_r2SCAN": {"cell_angstrom": [10.5, 10.5, 29.0], "elements": "O Si Si O O Si Si O O Si O O O O O O Si Si O O O O O Si O O O O O Si O O Si Si Si O O O O O Si O Si O O Si O Si O O O O O O Si Si Si O Si O Si O O O O O Si Si Si O O O O O O O Hf O O Hf Hf O Hf O Hf O O Hf O O O Hf O O Hf O Hf O O Hf O O O O Hf O O O Hf Hf O O O Hf O Hf O Hf O O O Hf O Hf O Hf O O O Hf O O Hf O O Hf O Hf O O O Hf O O O Sc O O O O Sc Sc O O Y Sc O Y Y Y O O O O", "tags": "01110110100100100000110011110000010110001101001101000110001101001101100012212112121121211212222111121122221221122221211121122112121112212211212211111111111111111111", "positions_angstrom": [[3.617, 1.126, 7.438], [6.782, 7.832, 14.51], [8.787, 7.938, 12.132], [8.771, 4.07, 9.752], [2.63, 7.328, 5.612], [5.906, 5.462, 11.888], [1.28, 1.536, 10.642], [6.095, 4.151, 5.849], [6.975, 4.215, 12.068], [1.507, 3.139, 6.234], [9.418, 0.23, 6.065], [1.994, 8.14, 10.14], [2.141, 4.634, 5.995], [0.182, 6.115, 6.057], [6.097, 2.615, 10.122], [10.441, 2.784, 5.902], [6.279, 2.517, 6.039], [1.749, 6.162, 6.388], [7.219, 9.412, 6.917], [8.988, 1.961, 7.988], [0.501, 0.109, 10.507], [0.392, 10.3, 15.187], [2.459, 2.173, 5.338], [8.832, 9.543, 7.018], [4.685, 4.437, 11.402], [4.401, 8.294, 11.141], [8.864, 9.15, 11.06], [2.489, 6.756, 12.381], [9.32, 8.074, 6.622], [2.61, 7.685, 8.707], [4.846, 8.746, 6.378], [6.202, 2.205, 7.638], [6.778, 5.261, 6.839], [9.439, 10.317, 10.096], [9.443, 6.507, 6.993], [0.302, 2.609, 9.959], [5.274, 2.14, 12.664], [1.699, 2.822, 7.829], [9.465, 6.393, 8.625], [7.808, 2.2, 5.587], [10.169, 4.28, 15.24], [6.196, 6.447, 10.631], [3.26, 8.761, 6.155], [0.491, 5.307, 10.588], [5.09, 1.649, 5.322], [9.194, 1.832, 6.364], [2.73, 1.495, 9.848], [2.803, 8.158, 11.568], [9.324, 9.931, 8.517], [8.932, 6.497, 11.265], [3.969, 6.852, 9.021], [2.619, 8.9, 7.633], [6.53, 4.688, 8.339], [10.089, 7.776, 13.117], [5.765, 3.189, 11.596], [3.077, 2.262, 8.465], [6.088, 8.315, 7.285], [6.265, 6.781, 6.794], [9.519, 5.521, 9.995], [1.78, 1.979, 12.098], [3.602, 1.123, 5.807], [7.443, 8.082, 13.013], [8.343, 5.433, 6.494], [1.749, 6.509, 7.995], [8.66, 1.248, 10.352], [10.096, 5.722, 16.009], [5.746, 3.326, 8.716], [9.255, 2.527, 9.496], [5.156, 7.46, 9.956], [5.972, 8.356, 8.917], [3.092, 10.142, 5.305], [4.138, 3.494, 8.565], [8.765, 1.065, 17.563], [0.252, 8.167, 21.326], [0.301, 9.918, 23.281], [9.507, 6.334, 18.834], [1.667, 9.916, 21.806], [4.21, 10.204, 19.365], [2.815, 1.733, 14.32], [6.916, 2.909, 21.825], [8.01, 9.67, 17.346], [5.504, 1.164, 21.336], [0.202, 4.717, 19.252], [1.434, 2.943, 19.741], [9.507, 4.66, 22.917], [6.81, 9.986, 19.719], [8.359, 9.914, 23.346], [0.067, 8.104, 19.189], [3.524, 4.351, 14.313], [8.027, 4.659, 21.538], [2.969, 10.073, 16.252], [6.916, 6.41, 21.824], [3.102, 9.914, 23.34], [8.361, 6.414, 23.346], [1.666, 2.915, 21.803], [4.121, 4.883, 18.029], [5.611, 8.371, 19.196], [2.5, 9.368, 12.533], [7.123, 7.899, 17.929], [6.919, 9.911, 21.82], [5.994, 10.346, 17.433], [9.375, 9.724, 19.047], [5.546, 2.91, 23.297], [5.5, 4.659, 21.338], [1.665, 6.416, 21.806], [2.782, 8.167, 21.522], [1.328, 8.249, 17.643], [8.03, 8.161, 21.533], [9.506, 8.162, 22.916], [5.73, 4.526, 19.17], [5.119, 7.928, 14.751], [5.501, 8.155, 21.338], [8.36, 2.909, 23.35], [9.508, 1.163, 22.915], [5.546, 6.408, 23.297], [1.615, 1.109, 15.84], [0.25, 4.665, 21.325], [10.323, 1.082, 19.17], [4.972, 0.413, 14.588], [5.574, 6.193, 13.225], [0.303, 2.916, 23.282], [7.992, 2.944, 17.425], [4.374, 2.765, 19.449], [4.249, 4.664, 22.918], [5.545, 9.912, 23.287], [2.853, 3.214, 18.275], [9.366, 8.243, 16.805], [2.784, 1.164, 21.52], [6.909, 2.815, 19.617], [4.249, 8.163, 22.918], [3.382, 2.201, 16.73], [6.112, 2.441, 17.094], [5.602, 1.15, 19.108], [2.78, 4.668, 21.522], [0.302, 6.414, 23.283], [4.909, 9.537, 15.948], [0.255, 1.169, 21.324], [4.25, 1.162, 22.917], [1.3, 1.102, 17.855], [1.48, 6.454, 19.683], [8.033, 1.162, 21.53], [8.332, 6.442, 17.023], [3.103, 2.915, 23.333], [3.103, 6.417, 23.338], [0.816, 3.081, 15.417], [0.486, 6.118, 12.332], [4.168, 8.139, 17.787], [7.296, 4.869, 17.834], [1.466, 4.616, 17.726], [1.29, 9.87, 19.742], [2.645, 9.769, 18.251], [1.93, 3.368, 13.647], [8.774, 3.557, 15.675], [7.134, 9.178, 15.434], [3.7, 0.602, 12.752], [3.743, 6.339, 14.054], [7.421, 6.564, 15.259], [4.827, 2.562, 15.176], [0.534, 8.208, 15.353], [2.663, 6.483, 17.494], [9.542, 3.099, 18.84], [0.181, 4.651, 13.673], [6.127, 6.424, 19.745], [2.398, 6.96, 15.376]]}, "run_times": ["melt and quench of 2 cells with the learned potential PET-MAD, 64 runs (164 atoms): 2,066 to 5,312 s each on 4 vCPUs (AMD EPYC, Intel Xeon).", "r²SCAN relaxation, 128 runs (164 atoms): 88 to 698 s each on 16 vCPUs (AMD EPYC, Intel Xeon).", "HSE06 single point, 4 runs (164 atoms): 453 to 908 s each on 16 vCPUs (AMD EPYC, Intel Xeon)."]}